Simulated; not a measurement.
{"formula": "SrCuAuGe2", "space_group": "I-4m2", "property": "Bader charges", "method": {"name": "r²SCAN, with Bader's analysis of the density", "program": "our DFT code", "known_error": "In our tests on over 100 crystals, our DFT code's and VASP's mean charges of an element differed by 0.01 e in the median, and by about 0.3 e at most, in perchlorates, where our DFT code's match a calculation with all the electrons."}, "notes": ["A Bader charge is not an oxidation state: in a salt it's usually smaller, and in an alloy it also counts how the atoms share the space.", "Our own script averages the atoms' charges, and gives any maximum of the density on a bond between two like atoms of a non-metal or metalloid to those atoms.", "Electrons between the atoms, as in an electride, count as an atom's unless the density has a maximum there.", "The values leave out spin–orbit coupling."], "values": {"mean_charges_e": {"Sr": 1.4, "Cu": -0.03, "Au": -0.8, "Ge": -0.29}, "mean_basin_volumes_Å3": {"Sr": 18.3, "Cu": 15.8, "Au": 24.1, "Ge": 20.8}}, "structure": {"cell": {"a": 4.377, "c": 10.424}, "sites": [["Sr", "2a", 0, 0, 0], ["Cu", "2c", 0, 0.5, 0.25], ["Au", "2d", 0, 0.5, 0.75], ["Ge", "4e", 0, 0, 0.3786]], "relaxed_in": "r²SCAN", "starting_structure": "a calculated one from the Alexandria database"}, "ground_state": {"method": "r²SCAN", "program": "our DFT code", "energy_above_hull_meV_per_atom": 17, "magnetic_order": "none"}, "run_times": {"this_property": ["Our DFT code, r²SCAN single point with Bader charges (5 atoms, 864 k-points): 19 s on 4 vCPUs (AMD EPYC)."]}}